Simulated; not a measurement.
{"formula": "C15H9Br2NO3", "space_group": "P-1", "property": "orbital make-up of the electronic states", "method": {"name": "r²SCAN+rVV10, with Löwdin's projections of the states", "program": "our DFT code", "known_error": "In our tests on 61 crystals, our DFT code and VASP agreed within 0.05 eV on a centre and 1 point on a share nine times in ten, but another choice of orbitals often changes a share by 10 to 60% of itself, and typically moves a centre by 0.1 eV, or by 0.3 for an early metal's d and 0.7 for a metal's p."}, "notes": ["Our DFT code projects the states on free atoms' orbitals, made orthogonal by Löwdin's method, and our own script averages over energy, so counts and shares are approximate.", "A shell's centre is the mean energy of the middle 80% of its filled states, over all its element's atoms, and its marks are the means around their 10% and 90% points. Its count includes its share of the bonds, so a formally empty shell has one too.", "What a shell has below the lowest energy that is counted, as in the 2s bands of N, O and F, is left out, so its count can be short.", "Energies are from the valence-band top, and states are counted down to −12 eV. A shell may have gaps between its marks, so its centre is a mean and needn't be a level. Weight in a distant band can pull a mark far out, and the centre too.", "The shares of the highest filled and the lowest empty state are means over any states that are degenerate with them. Those within 0.3 eV can differ, since a flatter band nearby can outweigh that state.", "The rest of the states lies in shells that aren't named, such as most elements' outer s, or in no orbital, as between the atoms.", "These states are calculated without spin–orbit coupling, which would split Br 4p."], "caution": "The crystal's structure or ground state is in some doubt; see the notes after the results.", "values": {"filled_shells": {"C 2p": {"electrons_per_atom": 2.7, "centre_eV": -4.87, "lower_mark_eV": -9.4, "upper_mark_eV": -0.9}, "H 1s": {"electrons_per_atom": 0.7, "centre_eV": -5.67, "lower_mark_eV": -9.4, "upper_mark_eV": -2.9}, "O 2p": {"electrons_per_atom": 4.3, "centre_eV": -4.09, "lower_mark_eV": -8.7, "upper_mark_eV": -1.4}, "N 2p": {"electrons_per_atom": 1.8, "centre_eV": -8.1, "lower_mark_eV": -8.9, "upper_mark_eV": -6.6}, "Br 4p": {"electrons_per_atom": 5.0, "centre_eV": -2.42, "lower_mark_eV": -5.5, "upper_mark_eV": -1.0}}, "shares_within_0.3_eV_of_the_valence_band_top_percent": {"C 2p": 59, "O 2p": 19, "Br 4p": 19, "H 1s": 1, "the rest": 2}, "shares_within_0.3_eV_of_the_conduction_band_bottom_percent": {"C 2p": 47, "O 2p": 33, "N 2p": 17, "the rest": 3}, "shares_of_the_highest_filled_state_percent": {"C 2p": 57, "Br 4p": 24, "O 2p": 17, "H 1s": 1, "the rest": 2}, "shares_of_the_lowest_empty_state_percent": {"C 2p": 47, "O 2p": 33, "N 2p": 16, "the rest": 3}}, "structure": {"cell": {"a": 8.132, "b": 8.629, "c": 10.627, "alpha": 75.15, "beta": 74.41, "gamma": 79.55}, "sites": [["C", "2i", 0.0185, 0.2431, 0.1064], ["C", "2i", 0.0427, 0.327, 0.8312], ["C", "2i", 0.088, 0.7604, 0.0847], ["C", "2i", 0.1, 0.8012, 0.9477], ["C", "2i", 0.1412, 0.2074, 0.2985], ["C", "2i", 0.1495, 0.3323, 0.019], ["C", "2i", 0.1608, 0.375, 0.8809], ["C", "2i", 0.2262, 0.9541, 0.4586], ["C", "2i", 0.2341, 0.0392, 0.327], ["C", "2i", 0.2584, 0.3268, 0.2084], ["C", "2i", 0.2653, 0.3818, 0.0772], ["C", "2i", 0.3123, 0.799, 0.4847], ["C", "2i", 0.3297, 0.9681, 0.2216], ["C", "2i", 0.4062, 0.7278, 0.3795], ["C", "2i", 0.4146, 0.8127, 0.2479], ["H", "2i", 0.0794, 0.2445, 0.3926], ["H", "2i", 0.1793, 0.7971, 0.1256], ["H", "2i", 0.1546, 0.0104, 0.5407], ["H", "2i", 0.2616, 0.4447, 0.8157], ["H", "2i", 0.3072, 0.7346, 0.5873], ["H", "2i", 0.3392, 0.0341, 0.1186], ["H", "2i", 0.3575, 0.4627, 0.0151], ["H", "2i", 0.4733, 0.6069, 0.3995], ["H", "2i", 0.4877, 0.7578, 0.1657], ["O", "2i", 0.0025, 0.7915, 0.7602], ["O", "2i", 0.3606, 0.3227, 0.3885], ["O", "2i", 0.4819, 0.4643, 0.196], ["N", "2i", 0.374, 0.3749, 0.2677], ["Br", "2i", 0.0595, 0.3789, 0.6444], ["Br", "2i", 0.2795, 0.9186, 0.835]], "relaxed_in": "r²SCAN+rVV10", "starting_structure": "a measured one from the Crystallography Open Database"}, "ground_state": {"method": "r²SCAN+rVV10", "program": "our DFT code", "energy_above_hull_meV_per_atom": 410, "magnetic_order": "none"}, "notes_on_the_results": {"notes": ["The remaining notes are on the crystal's structure and ground state.", "Its volume ends 5% smaller than in the measured structure from which it began. The calculation leaves out thermal and zero-point expansion.", "In our tests on crystals of molecules, so narrow a gap in r²SCAN+rVV10 was typically 25 to 40% narrower than HSE06's, which may itself be too narrow."]}, "run_times": {"this_property": ["Our DFT code, r²SCAN+rVV10 single point with density of states (60 atoms, 36 k-points, 294-point k-mesh for the density of states): 2.4 min on 16 vCPUs (AMD EPYC)."]}}